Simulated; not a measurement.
{"formula": "Li2CrO2", "space_group": "Immm", "property": "magnetic ordering temperature, exchange couplings and magnons", "method": {"name": "r²SCAN linear response, with a classical Monte Carlo", "program": "The DFT code and UppASD 6.0.2"}, "notes": ["The spins are turned slightly, with all the electrons free to relax, and the energy is mapped on E = −Σ J e·e over pairs of unit vectors, so a positive J favours parallel spins.", "The magnons are from linear spin-wave theory without anisotropy.", "The response leaves out the U with which the crystal was relaxed.", "The Curie–Weiss temperature is much rougher than an ordering temperature, and can have the wrong sign where couplings compete.", "A coupling's neighbours are the number of such pairs that an atom of its first site has, on average.", "With the same couplings, quantum spins S would have mean-field and Curie–Weiss temperatures (S + 1)/S times as large as these classical ones.", "The remaining notes are on the crystal's structure and ground state.", "In our tests on oxides, the gap in r²SCAN with a U missed measured ones by 0.5 eV on average, and was about as often too wide as too narrow.", "r²SCAN+U can choose the wrong magnetic order, or give one to a crystal that really has none."], "caution": "Some of these results are doubtful; see the notes after them.", "values": {"neel_temperature_K": 273, "mean_field_temperature_K": 593, "curie_weiss_temperature_K": -522, "model_keeps_the_order": true, "magnon_bandwidth_meV": 86, "fastest_magnon_speed_km_per_s": 39, "slowest_magnon_speed_km_per_s": 0.59, "mean_spins_with_what_they_induce_μB": {"Cr": 3.76}, "chief_couplings": [{"pair": "Cr–Cr", "distance_Å": 2.9, "neighbours": 2, "spins": "opposed", "J_meV": -30.8}, {"pair": "Cr–Cr", "distance_Å": 3.62, "neighbours": 2, "spins": "opposed", "J_meV": -40.3}, {"pair": "Cr–Cr", "distance_Å": 5.33, "neighbours": 8, "spins": "half opposed", "J_meV": -0.03}, {"pair": "Cr–Cr", "distance_Å": 7.23, "neighbours": 2, "spins": "parallel", "J_meV": 4.3}]}, "structure": {"cell": {"a": 2.895, "b": 3.617, "c": 9.594}, "sites": [["Li", "4i", 0, 0, 0.2844], ["Cr", "2a", 0, 0, 0], ["O", "4j", 0.5, 0, 0.1449]], "relaxed_in": "r²SCAN+U (U = 1 eV on Cr)", "starting_structure": "a calculated one from the Materials Project"}, "ground_state": {"method": "r²SCAN+U", "program": "dft", "energy_above_hull_meV_per_atom": 57, "magnetic_order": "antiferromagnetic"}, "notes_on_the_results": {"notes": ["In this calculation it is an insulator.", "All of one atom's couplings add up to: Cr +153 meV. In such a sum each counts as positive where it favours this order. The model fades them out between 7 and 14 Å, and each sum is of the faded ones, though the chief couplings are given whole. In the model, parallel spins lie 144 meV per spin above this order, with the structure held.", "In the model this order is stable against every small turn, so no spiral, canting or other order lies lower.", "In one direction its order has next to no stiffness, since its layers or chains are hardly coupled or since couplings cancel, and a lone layer or chain of such spins never quite orders. So the Monte Carlo's figure is only an estimate: the temperature at which the order spreads across the finite sample that was simulated, or across one of its layers. Whether and where the real crystal orders would depend on its anisotropy and on quantum fluctuations, which are left out.", "The response is on a k-mesh of 240 points, with a smearing of 0.05 eV.", "For Cr, Mn, Fe and Ni, r²SCAN's couplings are usually too strong (judging by Alaei et al., arXiv:2504.15764). Classical spins order too low, which partly hides that in the temperature.", "The remaining notes are on the crystal's structure and ground state.", "The crystal's relaxation began in space group C2/m with 10 atoms in the primitive cell, and ended within 0.03 Å of the higher symmetry of space group Immm.", "Learned potentials relaxed some other structures of this formula and put them higher, and DFT didn't calculate them, so one may still be lower.", "The lowest calculated mixture of competing phases rests on the fitted energy of Cr, with which that metal's compounds are usually off by 0.1 eV for each of its atoms, and seldom by over 0.3. Alloys and other metal-rich compounds of Cr are left out in r²SCAN+U, and one of them might lower the mixture."]}, "run_times": {"this_property": ["r²SCAN single point (10 atoms, 160 k-points, spin-polarised, light settings): 12 s on 4 vCPUs (AMD EPYC).", "r²SCAN single point with exchange couplings (10 atoms, 240 k-points, spin-polarised): 4.5 min on 4 vCPUs (Intel Xeon).", "UppASD, classical Heisenberg Monte Carlo temperature scan with the model's ground state and spin waves (2 spins and 216 couplings per cell, supercells of some thousands of spins): 4.2 min on 2 vCPUs (AMD EPYC).", "Together these used 27 vCPU-minutes."]}}